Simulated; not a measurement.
{"formula": "GeCl4", "space_group": "P2_1/c", "property": "refractive index and optical absorption", "method": {"name": "r²SCAN+rVV10 by independent particles, moved to HSE06's gap, without excitons, local fields, phonons or spin–orbit coupling", "program": "dft", "known_error": "In our tests on three crystals of molecules or rare-gas atoms the refractive index was 6 to 9% too high, partly because their relaxed cells are denser than the measured ones."}, "notes": ["The onsets rest on HSE06's gap, which is too narrow in such crystals, and leave out excitons, which lower a real edge and so take back much of that error, or reverse it. In our two tests, that gap lay 0.3 and 0.4 eV above the measured edge of absorption.", "The remaining notes are on the crystal's structure and ground state.", "In a crystal of molecules, the gap in r²SCAN+rVV10 was typically 35 to 45% narrower than by G₀W₀ in our tests."], "structure": {"cell": {"a": 9.487, "b": 6.345, "c": 9.565, "beta": 102.28}, "sites": [["Ge", "4e", 0.2481, 0.0764, 0.3646], ["Cl", "4e", 0.0683, 0.0729, 0.1902], ["Cl", "4e", 0.1942, 0.5811, 0.0409], ["Cl", "4e", 0.3087, 0.1089, 0.9214], ["Cl", "4e", 0.4231, 0.5807, 0.8047]], "relaxed_in": "r²SCAN+rVV10", "starting_structure": "a measured one from the Crystallography Open Database"}, "values": {"refractive_index_at_long_wavelengths": 1.71, "electronic_permittivity": 2.94, "refractive_index_at_589_nm": 1.74, "birefringence_at_long_wavelengths": 0.003, "birefringence_at_589_nm": 0.004, "abbe_number": 42, "onset_of_direct_absorption_at_1_per_μm_eV": 5.77, "onset_above_band_gap_eV": 0.15, "onset_of_direct_absorption_at_10_per_μm_eV": 5.89, "direct_absorption_at_589_nm_per_μm": 0, "efficiency_of_an_ideal_solar_cell_0.5_μm_thick_by_direct_absorption_percent": 0.0}, "ground_state": {"method": "r²SCAN+rVV10", "program": "dft", "energy_above_hull_meV_per_atom": 0, "magnetic_order": "none"}, "notes_on_the_results": {"notes": ["Every transition is moved up by 1.01 eV, which makes the least direct gap 5.67 eV, as in HSE06. The band gap in HSE06 is 5.62 eV, and without phonons nothing is absorbed between the two.", "The transition across r²SCAN+rVV10's least direct gap, at Γ, is weak: its Kane energy 2|p|²/m is 0.20 eV, as a mean over polarisations. That is summed over the 2 transitions within about 0.03 eV of the lowest. The first transition at that point whose mean Kane energy is 1 eV or more lies 0.15 eV higher.", "The polarisations' onsets lie close together: their spread, from where one reaches 1 per μm to where all do, is 0.06 eV.", "Up to 13 eV, the mean ε₂, smoothed by 0.1 eV, has peaks of 1.7 at 6.6 eV, 9.8 at 9.0 eV and 6.2 at 11.9 eV.", "The remaining notes are on the crystal's structure and ground state.", "Its volume ends 5% smaller than in the measured structure from which it began. The calculation leaves out thermal and zero-point expansion."]}, "run_times": {"this_property": ["HSE06 single point with band energies (20 atoms, 12 k-points, bands at 7 k-points): 25 s on 16 vCPUs (AMD EPYC).", "r²SCAN+rVV10 single point with independent-particle optics (20 atoms, 32 k-points, 16-point k-mesh for the optics, 184 bands, k·p interpolation between the k-points): 34 s on 16 vCPUs (AMD EPYC).", "r²SCAN+rVV10 single point with independent-particle optics (20 atoms, 32 k-points, 1 k-point for the optics, 56 empty bands): 17 s on 16 vCPUs (AMD EPYC).", "Together these used 20 vCPU-minutes."]}}